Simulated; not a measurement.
{"material": "amorphous Ti₀.₅Zr₀.₅O₁.₇₁N₀.₁₉ on 4H-SiC", "family": "amorphous insulators on GaN and silicon carbide", "design": {"channel": "4H-SiC", "host": "Zr", "guest": "Ti", "share": 0.5, "nitrogen": 0.1}, "what": "one cell of amorphous Ti₀.₅Zr₀.₅O₁.₇₁N₀.₁₉", "formula": "Ti17Zr17N6O59", "method": "Quenched from the melt with the learned potential PET-MAD, which also gave the vibrations, and relaxed with its cell in r²SCAN (our DFT code). The gap with vibrations is from one snapshot, so its difference from the gap at rest is noisy. A gap is at Γ. It passes over one filled level for every 20 anions, and up to as many empty ones that are spread over fewer than ten atoms. The optical permittivity is from r²SCAN in VASP.", "check_against_measurements": {"summary": "Barriers for holes were compared with 18 photoemission values from three groups, mostly of simple oxides on GaN. A change of insulator within one group's values was 0.63 eV off, against 1.03 eV for predicting no change, but among the metal oxides alone it was hardly better than predicting no change. Barriers for electrons failed the same check (1.6 eV off, no better than no change), and oxynitrides, the interface's own dipole and the other properties are unchecked.", "properties": {"barrier for holes": {"bar": "missed, with an error in a change of 0.63 eV, where 0.5 was allowed and predicting no change gives 1.03", "least_change_taken_as_resolved": "0.65 eV"}}, "failed": {"barrier for electrons": "an error in a change of 1.63 eV, against a bar of 0.50 and 1.60 for predicting no change"}}, "known_limit": "Against 12 measured cases on GaN and SiC, ten of this method's conduction edges were within about 0.8 eV, as often high as low. MgO's was about 3 eV too low, and that of an oxide of Al and Ti 1.5 eV too high. So a change in the barrier for electrons between insulators was no better than predicting none.", "caveats": ["By our own rule, a cell is partly crystallised if its cations' strongest Bragg peak is over half a perfect crystal's. Glassy ones have 0.15 to 0.4 of it, and some lie between.", "The hybrid's gaps of these glasses can miss those of real films by about 2 eV either way. Silica's is 9.9 eV against a measured 8.9 (Afanas'ev and Stesmans, 2000), and MgO's barriers on GaN are 2.3 eV for holes and 0.1 for electrons, against a measured 1.2 and 2.8 (Supardan and colleagues, 2019)."], "quench_ps": 14.4, "partly_crystallised": false, "density_g_cm3": 4.483, "optical_permittivity_zz": 5.064, "gap_ev": {"r2scan": 3.087, "hse06": 4.154, "dielectric_dependent_pbe0": 4.443, "dielectric_dependent_pbe0_with_vibrations": 4.394}, "cations": {"Ti": {"anions_around": 5.294, "median_bond_angstrom": 1.924}, "Zr": {"anions_around": 6.529, "median_bond_angstrom": 2.14}}, "largest_force_left_ev_angstrom": 0.048, "structure_from_learned_potential": {"lattice_angstrom": [[10.813, 0.0, 0.0], [0.0, 10.813, 0.0], [0.0, 0.0, 10.813]], "sites_fractional": [["O", 0.8173, 0.8929, 0.8329], ["Zr", 0.1321, 0.665, 0.8457], ["N", 0.1457, 0.3066, 0.1479], ["O", 0.8903, 0.2738, 0.0825], ["Zr", 0.7763, 0.71, 0.8814], ["Zr", 0.3336, 0.429, 0.7135], ["N", 0.2618, 0.6191, 0.2851], ["Zr", 0.2949, 0.884, 0.6629], ["O", 0.7084, 0.3631, 0.9322], ["O", 0.3697, 0.7519, 0.5656], ["Ti", 0.7646, 0.2142, 0.4432], ["O", 0.4573, 0.4709, 0.3118], ["O", 0.433, 0.6141, 0.0582], ["O", 0.8045, 0.0396, 0.4171], ["O", 0.4129, 0.5558, 0.8229], ["Ti", 0.1182, 0.7387, 0.2955], ["Ti", 0.5313, 0.0083, 0.1073], ["Zr", 0.9914, 0.0304, 0.4078], ["O", 0.454, 0.7637, 0.2949], ["Ti", 0.355, 0.7237, 0.1687], ["O", 0.1571, 0.529, 0.9705], ["O", 0.6082, 0.3937, 0.144], ["O", 0.6576, 0.1204, 0.1314], ["Ti", 0.625, 0.4749, 0.2863], ["N", 0.949, 0.6974, 0.7786], ["O", 0.7535, 0.1294, 0.8827], ["O", 0.6429, 0.4523, 0.6583], ["O", 0.8966, 0.4649, 0.2252], ["O", 0.32, 0.4899, 0.5282], ["Zr", 0.2838, 0.4253, 0.2446], ["O", 0.3189, 0.2642, 0.3371], ["O", 0.731, 0.3908, 0.4022], ["Ti", 0.9752, 0.8546, 0.1071], ["N", 0.6096, 0.616, 0.4251], ["N", 0.0051, 0.6851, 0.1873], ["O", 0.1118, 0.832, 0.6922], ["O", 0.9963, 0.071, 0.7853], ["O", 0.7962, 0.7891, 0.3508], ["O", 0.2608, 0.0239, 0.8125], ["Zr", 0.4197, 0.6297, 0.4339], ["Zr", 0.528, 0.4426, 0.9857], ["Ti", 0.961, 0.7211, 0.6041], ["Ti", 0.7994, 0.1323, 0.0481], ["O", 0.9389, 0.8898, 0.541], ["O", 0.3016, 0.7712, 0.8397], ["O", 0.0395, 0.3112, 0.8933], ["Zr", 0.403, 0.1527, 0.7983], ["O", 0.1353, 0.3332, 0.6109], ["Ti", 0.7669, 0.8778, 0.4958], ["Zr", 0.6473, 0.9859, 0.8052], ["O", 0.6027, 0.1776, 0.4512], ["O", 0.3533, 0.3831, 0.0674], ["O", 0.8212, 0.2266, 0.6001], ["O", 0.1757, 0.5516, 0.7067], ["O", 0.4981, 0.3262, 0.8348], ["O", 0.5978, 0.895, 0.427], ["O", 0.4627, 0.9641, 0.7098], ["Zr", 0.2513, 0.9264, 0.9767], ["Ti", 0.8593, 0.6078, 0.1443], ["O", 0.6231, 0.5982, 0.9228], ["O", 0.0951, 0.6956, 0.4697], ["O", 0.5037, 0.0578, 0.9372], ["Ti", 0.9881, 0.906, 0.8036], ["O", 0.2156, 0.823, 0.1572], ["O", 0.6919, 0.6204, 0.2008], ["O", 0.7825, 0.7218, 0.5972], ["O", 0.1601, 0.0958, 0.3325], ["Ti", 0.8801, 0.3837, 0.9409], ["Zr", 0.5279, 0.0316, 0.5341], ["O", 0.3677, 0.2463, 0.6288], ["O", 0.2696, 0.299, 0.8414], ["O", 0.8668, 0.3654, 0.7682], ["O", 0.5994, 0.8072, 0.8552], ["O", 0.9268, 0.2141, 0.3427], ["Zr", 0.998, 0.2362, 0.7066], ["O", 0.4062, 0.0615, 0.202], ["Ti", 0.468, 0.7038, 0.91], ["O", 0.0312, 0.897, 0.2827], ["Zr", 0.1232, 0.5086, 0.5152], ["O", 0.1103, 0.4072, 0.3603], ["O", 0.207, 0.0832, 0.0579], ["O", 0.3282, 0.0246, 0.524], ["O", 0.6886, 0.9623, 0.6265], ["O", 0.8324, 0.7679, 0.0482], ["Zr", 0.2387, 0.195, 0.4969], ["Ti", 0.186, 0.3626, 0.9811], ["Zr", 0.74, 0.539, 0.5351], ["Ti", 0.2537, 0.1473, 0.2059], ["O", 0.8754, 0.5483, 0.9782], ["Ti", 0.6395, 0.7722, 0.2918], ["O", 0.5798, 0.1487, 0.7053], ["O", 0.0728, 0.1177, 0.5542], ["O", 0.8967, 0.0061, 0.0969], ["O", 0.6238, 0.8771, 0.1619], ["O", 0.9378, 0.5445, 0.5559], ["Ti", 0.9946, 0.3303, 0.239], ["O", 0.4168, 0.8446, 0.0324], ["Zr", 0.6822, 0.2998, 0.7554], ["N", 0.07, 0.8509, 0.9521]]}, "structure_after_r2scan": {"lattice_angstrom": [[10.728, 0.543, -0.16], [0.543, 10.975, 0.278], [-0.16, 0.278, 10.709]], "sites_fractional": [["O", 0.8156, 0.876, 0.8102], ["Zr", 0.1571, 0.6724, 0.8151], ["N", 0.1645, 0.3163, 0.1389], ["O", 0.9121, 0.2589, 0.0905], ["Zr", 0.7747, 0.6912, 0.8516], ["Zr", 0.3778, 0.4353, 0.712], ["N", 0.2551, 0.6202, 0.2867], ["Zr", 0.3007, 0.8982, 0.6433], ["O", 0.7195, 0.3322, 0.951], ["O", 0.3609, 0.7476, 0.5625], ["Ti", 0.7665, 0.2264, 0.4445], ["O", 0.4657, 0.473, 0.3124], ["O", 0.4365, 0.6181, 0.0662], ["O", 0.8178, 0.0499, 0.3926], ["O", 0.4098, 0.5583, 0.8333], ["Ti", 0.1099, 0.7378, 0.3121], ["Ti", 0.5443, 0.0104, 0.1127], ["Zr", 0.0095, 0.0409, 0.412], ["O", 0.4433, 0.7629, 0.294], ["Ti", 0.3417, 0.7293, 0.1653], ["O", 0.1569, 0.5431, 0.9595], ["O", 0.6351, 0.414, 0.1513], ["O", 0.6662, 0.1185, 0.1322], ["Ti", 0.6319, 0.4924, 0.2923], ["N", 0.9698, 0.6894, 0.7507], ["O", 0.752, 0.1113, 0.885], ["O", 0.5904, 0.4285, 0.6575], ["O", 0.9309, 0.467, 0.2108], ["O", 0.3243, 0.4799, 0.5226], ["Zr", 0.2971, 0.4193, 0.2519], ["O", 0.3374, 0.25, 0.3341], ["O", 0.7328, 0.3991, 0.4131], ["Ti", 0.9754, 0.8406, 0.0684], ["N", 0.6011, 0.6175, 0.4368], ["N", 0.9755, 0.7167, 0.2077], ["O", 0.132, 0.8469, 0.6819], ["O", 0.9856, 0.0654, 0.7819], ["O", 0.7842, 0.7708, 0.4164], ["O", 0.258, 0.039, 0.8038], ["Zr", 0.4049, 0.6259, 0.4353], ["Zr", 0.5341, 0.4429, 0.9926], ["Ti", 0.9152, 0.7022, 0.5888], ["Ti", 0.8035, 0.1357, 0.048], ["O", 0.9145, 0.8839, 0.5744], ["O", 0.3175, 0.7828, 0.8295], ["O", 0.0455, 0.3167, 0.8891], ["Zr", 0.3953, 0.1526, 0.8019], ["O", 0.1173, 0.323, 0.6131], ["Ti", 0.7572, 0.923, 0.4806], ["Zr", 0.6461, 0.9769, 0.8033], ["O", 0.6082, 0.1905, 0.4427], ["O", 0.3643, 0.3923, 0.0683], ["O", 0.8173, 0.2228, 0.6076], ["O", 0.1932, 0.5351, 0.6988], ["O", 0.5045, 0.3198, 0.851], ["O", 0.5859, 0.9217, 0.4188], ["O", 0.4631, 0.9718, 0.7012], ["Zr", 0.2327, 0.9285, 0.9598], ["Ti", 0.8595, 0.6196, 0.1428], ["O", 0.6238, 0.5895, 0.9174], ["O", 0.0628, 0.6759, 0.4738], ["O", 0.5101, 0.05, 0.9384], ["Ti", 0.9791, 0.9037, 0.7573], ["O", 0.1832, 0.8216, 0.1397], ["O", 0.708, 0.6344, 0.2209], ["O", 0.7476, 0.6711, 0.6606], ["O", 0.1376, 0.1346, 0.3131], ["Ti", 0.8861, 0.3789, 0.945], ["Zr", 0.5089, 0.0717, 0.5345], ["O", 0.3685, 0.2278, 0.6154], ["O", 0.2812, 0.3142, 0.8334], ["O", 0.8484, 0.3675, 0.7678], ["O", 0.5992, 0.807, 0.8647], ["O", 0.9227, 0.232, 0.3551], ["Zr", 0.9947, 0.234, 0.7127], ["O", 0.4155, 0.0663, 0.1985], ["Ti", 0.4707, 0.7108, 0.9174], ["O", 0.1055, 0.8922, 0.3664], ["Zr", 0.1129, 0.4967, 0.5277], ["O", 0.1346, 0.3863, 0.3751], ["O", 0.2062, 0.0792, 0.0555], ["O", 0.3236, 0.0326, 0.5009], ["O", 0.6833, 0.9801, 0.6176], ["O", 0.8393, 0.758, 0.0198], ["Zr", 0.2241, 0.2135, 0.4856], ["Ti", 0.1985, 0.3812, 0.9714], ["Zr", 0.7188, 0.5189, 0.5652], ["Ti", 0.2544, 0.1522, 0.1929], ["O", 0.8694, 0.54, 0.9717], ["Ti", 0.6266, 0.7758, 0.3263], ["O", 0.5739, 0.1504, 0.7107], ["O", 0.0803, 0.1115, 0.5594], ["O", 0.909, 0.9971, 0.095], ["O", 0.6286, 0.8698, 0.1764], ["O", 0.9162, 0.5256, 0.5508], ["Ti", 0.0084, 0.3183, 0.2352], ["O", 0.4018, 0.8445, 0.035], ["Zr", 0.6794, 0.2801, 0.7722], ["N", 0.0695, 0.8397, 0.9193]]}, "run_times": ["r²SCAN and HSE06 on the channel's crystal in our DFT code (8 atoms): 8 s on 16 vCPUs (Intel Xeon).", "melt, quench and vibrations of the glass with PET-MAD, 6 runs (99 atoms): 1,446 to 2,014 s each on 4 vCPUs (AMD EPYC).", "r²SCAN relaxation of the glass in our DFT code, 6 runs (99 atoms): 172 to 672 s each on 16 vCPUs (AMD EPYC).", "levels of the glass in our DFT code, once with HSE06 and twice with dielectric-dependent PBE0, 6 runs (99 atoms): 223 to 360 s each on 16 vCPUs (AMD EPYC, Intel Xeon).", "melt and quench of the insulator on the channel with PET-MAD, 10 runs (278 atoms): 1,147 to 1,935 s each on 16 vCPUs (AMD EPYC, Intel Xeon).", "r²SCAN relaxation of the stack in our DFT code, 10 runs (374 atoms): 203 to 492 s each on 16 vCPUs (AMD EPYC)."]}